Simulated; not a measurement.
{"formula": "Y2Zr3Ga4", "space_group": "P2_1/c", "property": "orbital make-up of the electronic states", "method": {"name": "r²SCAN, with Löwdin's projections of the states", "program": "our DFT code", "known_error": "In our tests on 61 crystals, our DFT code and VASP agreed within 0.05 eV on a centre and 1 point on a share nine times in ten, but another choice of orbitals often changes a share by 10 to 60% of itself, and typically moves a centre by 0.1 eV, or by 0.3 for an early metal's d and 0.7 for a metal's p."}, "notes": ["Our DFT code projects the states on free atoms' orbitals, made orthogonal by Löwdin's method, and our own script averages over energy, so counts and shares are approximate.", "A shell's centre is the mean energy of the middle 80% of its filled states, over all its element's atoms, and its marks are the means around their 10% and 90% points. Its count includes its share of the bonds, so a formally empty shell has one too.", "Energies are from the Fermi level, and states are counted down to −17 eV. A shell may have gaps between its marks, so its centre is a mean and needn't be a level. Weight in a distant band can pull a mark far out, and the centre too.", "Densities of states are of both spins, and are converged to about 5%, except beside narrow peaks and in dips. Those at the Fermi level are averaged over about 0.1 eV, so beside a steep edge they take in its tail.", "The rest of the states lies in shells that aren't named, such as most elements' outer s, or in no orbital, as between the atoms. Most metals' empty p shells aren't projected on, so their neighbours' counts and shares take in part of that weight.", "The d shell of Y is wide enough to take in part of the neighbours' states, so its weight in the filled states and at the Fermi level can be too high.", "The remaining notes are on the crystal's structure and ground state.", "r²SCAN can give a metal moments that are too large, or that the real one lacks, and can choose the wrong order."], "structure": {"cell": {"a": 7.515, "b": 7.54, "c": 7.25, "beta": 107.69}, "sites": [["Y", "4e", 0.3085, 0.1736, 0.4288], ["Zr", "2a", 0, 0, 0], ["Zr", "4e", 0.2504, 0.6808, 0.2514], ["Ga", "4e", 0.006, 0.1212, 0.627], ["Ga", "4e", 0.4209, 0.5352, 0.6334]], "relaxed_in": "r²SCAN", "starting_structure": "a calculated one from the Alexandria database"}, "values": {"filled_shells": {"Y 4d": {"electrons_per_atom": 2.0, "centre_eV": -1.59, "lower_mark_eV": -5.7, "upper_mark_eV": -0.2}, "Zr 4d": {"electrons_per_atom": 2.9, "centre_eV": -1.45, "lower_mark_eV": -4.7, "upper_mark_eV": -0.3}, "Ga 4s": {"electrons_per_atom": 1.1, "centre_eV": -6.29, "lower_mark_eV": -7.8, "upper_mark_eV": -3.7}, "Ga 4p": {"electrons_per_atom": 2.5, "centre_eV": -1.75, "lower_mark_eV": -4.7, "upper_mark_eV": -0.5}}, "states_at_the_fermi_level_per_eV_per_atom": 0.55, "mean_states_per_eV_per_atom_in_ranges_from_the_fermi_level": {"−1.5 to 0 eV": 1.0, "−0.3 to 0 eV": 0.69, "0 to 0.3 eV": 0.53, "0 to 1.5 eV": 0.58}, "shares_at_the_fermi_level_percent": {"Zr 4d": 50, "Y 4d": 26, "Ga 4p": 19, "Ga 4s": 1, "the rest": 4}, "states_at_the_fermi_level_per_eV_per_atom_of_its_element": {"Y 4d": 0.65, "Zr 4d": 0.82, "Ga 4s": 0.009, "Ga 4p": 0.24}}, "ground_state": {"method": "r²SCAN", "program": "our DFT code", "energy_above_hull_meV_per_atom": 6, "magnetic_order": "ferromagnetic"}, "notes_on_the_results": {"notes": ["Within 1.5 eV of the Fermi level the density of states, per eV and atom and averaged over about 0.1 eV, is highest (1.32) at −1.00 eV. It stays above half of that from −1.68 to −0.12 eV, which reaches beyond those 1.5 eV. Within 1.5 eV of the Fermi level it is lowest (0.29) at +1.40 eV."]}, "run_times": {"this_property": ["Our DFT code, r²SCAN single point with density of states (18 atoms, 5×5×5 k-mesh, 810-point k-mesh for the density of states, spin-polarised): 3.4 min on 16 vCPUs (AMD EPYC)."]}}